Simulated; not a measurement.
{"formula": "ZrPtGa", "space_group": "P-62c", "property": "phonon-limited electrical resistivity", "method": {"name": "Harmonic phonons and their coupling to the electrons by linear response in PBEsol, with spin–orbit coupling, and then the Boltzmann equation, whose result our own script scales to the converged plasma energy", "program": "dft", "known_error": "In our tests on 16 heavy metals it gave 0.6 to 1.3 times the measured resistivities, and typically 0.85 times."}, "notes": ["The mesh of phonons stands for a supercell 14 Å wide. The electrons' smearing of 0.4 eV, with which the phonons were calculated, can hide a weak charge-density wave. For the sums over the Fermi surface, the phonons and their coupling were interpolated onto a much denser mesh.", "The resistivity that is given without an axis is the inverse of the conductivity's mean over directions, the mean free path is a mean too, and the plasma energy a root mean square.", "In our tests on 19 superconductors, which were without spin–orbit coupling, λ in PBEsol missed the value inferred from experiment by a factor of 1.4 on average.", "It's in PBEsol since we don't run r²SCAN's linear response with spin–orbit coupling."], "caution": "Some of these results are doubtful; see the notes after them.", "structure": {"cell": {"a": 7.156, "c": 7.122}, "sites": [["Zr", "6h", 0.0219, 0.4087, 0.25], ["Pt", "2b", 0, 0, 0.25], ["Pt", "4f", "1/3", "2/3", 0.5316], ["Ga", "6g", 0.7332, 0, 0]], "relaxed_in": "r²SCAN", "starting_structure": "a calculated one from the Materials Project"}, "values": {"resistivity_300K_microohm_cm": 170, "resistivity_by_axis_300K_microohm_cm": {"a": 450, "c": 76}, "resistivity_rise_300K_percent_per_K": 0.35, "resistivity_77K_microohm_cm": 32, "resistivity_of_8nm_wire_along_best_of_three_axes_300K_microohm_cm": 90, "current_weighted_mean_free_path_300K_nm": 3.0, "drude_lifetime_300K_fs": 12, "electronic_thermal_conductivity_by_wiedemann_franz_300K_W_per_m_K": 4.3, "plasma_energy_eV": 1.6, "plasma_energy_by_axis_eV": {"a": 0.93, "c": 2.4}, "root_mean_square_fermi_speed_1e6_m_per_s": 0.22, "states_of_both_spins_at_fermi_level_per_eV_per_atom": 0.33, "electron_phonon_coupling_lambda": 0.36, "transport_electron_phonon_coupling": 0.37, "phonon_energy_below_which_half_of_the_transport_coupling_lies_meV": 13, "phonon_energy_below_which_half_of_the_resistivity_at_77K_lies_meV": 11}, "ground_state": {"method": "r²SCAN", "program": "dft", "energy_above_hull_meV_per_atom": 0, "magnetic_order": "none"}, "notes_on_the_results": {"notes": ["The values aren't for the structure given, but for the one to which it relaxes again in PBEsol without spin–orbit coupling, where its volume is 2.0% smaller.", "The density of states is averaged over much less than 0.1 eV, and a mean over that range differs from it.", "In μΩ cm, the resistivity is 1207 times the transport coupling, λ_tr, over the square of the plasma energy in eV, times 0.97 for how fully 300 K excites the phonons, and times 0.96 for the rest: the current favours the states that scatter least, and the bands change within kT of the Fermi level. The rise with temperature and the value at 77 K are by Ziman's formula, which at 77 K lay 10 to 80% above the full Boltzmann equation in our tests.", "The mean free path is so short that a real crystal's resistivity would begin to saturate, below the value given. The wire is a square one along c, the best of three directions at right angles, whose walls scatter every electron diffusely. Wires in other directions may differ: in our two tests on cubic metals, they gave up to 7% more in NiAl, and about twice as much in ReO₃.", "The mean free path isn't scaled to the converged plasma energy, and its convergence with the mesh for the Fermi surface wasn't checked. With an eighth of the points on the mesh for the Fermi surface, the resistivity comes out 1% lower, and the wire's differs by 1%. The full mesh's density of states is within 3% of the converged one. The phonons' own mesh wasn't refined.", "The remaining notes are on the crystal's structure and ground state.", "Spin–orbit coupling takes the ground state's density of states at the Fermi level from 0.36 to 0.27 per eV per atom."]}, "run_times": {"this_property": ["PBEsol single point, 2 runs (18 atoms): 24 s (4×4×4 k-mesh) and 58 s (7×7×7 k-mesh) on 4 vCPUs (Intel Xeon).", "PBEsol relaxation (18 atoms, 162 k-points, 6 steps): 30 s on 16 vCPUs (Intel Xeon).", "PBEsol+SOC DFPT electron–phonon coupling with its ground state, Boltzmann resistivity and Eliashberg equations (18 atoms, 4×4×4 k-mesh, 2×2×2 q-mesh, 12×12×12 fine k- and q-mesh): 1.7 h on 60 vCPUs (Intel Xeon).", "Together these used 100 vCPU-hours."]}}